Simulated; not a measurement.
{"formula": "Sn(SO3)2", "space_group": "P2_1/c", "property": "point defect", "of": {"defect": "interstitial H"}, "method": {"name": "r²SCAN supercell at one k-point, searched from several starting structures in PBEsol, corrected for its size, and set against HSE06's band edges", "program": "VASP 6.6.1, with our DFT code for the band edges and the permittivity, and pydefect 0.10.1 for the correction", "known_error": "Hydrogen's levels were 0.07 eV from measured ones on average in eight semiconductors, though in wide gaps it came out deep where a shallow state is also seen; formation energies were 0.5 eV off for Schottky and Frenkel pairs, nearly all in halides, and a like calculation of neutral oxygen vacancies was 0.8 eV off."}, "notes": ["Charges from +1 to −1 were calculated, in a supercell of 72 atoms whose images lie 10.0 Å apart. There, at one mean-value k-point, away from Γ, VASP relaxed eleven defect structures with PBEsol, and then, with r²SCAN, the best at each charge that the defect held. A relaxation stops, often at its first step in the second functional, once it is predicted to gain under 4 meV more in the first or 8 meV in the second, and that gain is counted. One that runs out of steps may have up to 50 meV left. The size correction (after Kumagai and Oba) uses a static permittivity of 5.1 to 9.1 by axis.", "Only its likeliest places were calculated, so a lower one may have been missed. Only the nearest neighbours are listed, so longer bonds may be left out. HSE06 often makes so wide a gap too narrow, by a few tenths of an eV or, in the widest, by over 2 eV, so levels may lie further from one edge or both than is given, and one just inside the true gap may be missed. The edges' error also passes into the formation energies of charged states, and of those with a shallow or localised carrier.", "The remaining notes are on the crystal's structure and ground state.", "The gap in r²SCAN is typically 20 to 30% too narrow, by our tests."], "structure": {"cell": {"a": 4.734, "b": 8.421, "c": 7.083, "beta": 114}, "sites": [["Sn", "2a", 0, 0, 0], ["S", "4e", 0.3432, 0.1589, 0.7092], ["O", "4e", 0.0859, 0.0769, 0.7522], ["O", "4e", 0.2746, 0.1619, 0.2107], ["O", "4e", 0.3693, 0.6511, 0.581]], "relaxed_in": "r²SCAN", "starting_structure": "a guess, made by putting other elements into another crystal's structure, and relaxing or resizing it with learned potentials"}, "values": {"host_band_gap_eV": 4.38, "stable_charges": [1, -1], "transition_levels": [{"charges": "+1/-1", "above_valence_band_eV": 3.09, "below_conduction_band_eV": 1.29}], "formation_energy_with_fermi_level_at_valence_band_top_eV": {"+1": -0.98, "0": 2.36, "-1": 5.2}, "formation_energy_with_fermi_level_in_mid_gap_eV": 1.21, "growth_for_these_energies": {"favours_the_defect": "most", "chemical_potentials_from_elements_at_0_K_eV": {"H": -0.87}, "in_equilibrium_with": ["the phases into which the crystal would decompose, in its place", "elemental S", "solid SnO₂ from the Materials Project", "solid Sn(SO₄)₂ from the Materials Project", "solid Sn(SO₄)₂·2H₂O"]}, "capture_of_a_carrier": {"charge_before": -1, "captures": "hole", "zero_phonon_line_eV": 2.84, "relaxation_energy_eV": 1.24, "mean_phonon_energy_meV": 64, "huang_rhys_factor": 19.3, "classical_barrier_to_nonradiative_capture_eV": 0.52, "emission_peak_if_radiative_eV": 1.6, "emission_width_at_300_K_eV": 0.72}}, "ground_state": {"method": "r²SCAN", "program": "our DFT code", "energy_above_hull_meV_per_atom": 53, "magnetic_order": "none"}, "notes_on_the_results": {"notes": ["Aligned by the mean electrostatic potential, HSE06's valence-band top lies 0.66 eV below r²SCAN's, and its conduction-band bottom 0.24 eV above r²SCAN's, whose gap is 3.48 eV with the supercell's settings. These values leave out spin–orbit coupling, which hardly changes the ground state's gap. Unless it is said below, a deep level stays put while those edges move, so its depth changes by that edge's shift.", "The level (+1/−1) takes more than one electron at once (negative U), and there the charge 0 lies 0.25 eV higher.", "At a charge of +1, it has 1 O at 1.06 Å. At a charge of −1, it has 2 O at 1.14 to 1.27 Å, and one O atom has moved 1.2 Å towards it.", "These energies put the crystal 53 meV per atom above its competing phases of other formulas, so it is taken as level with them, which narrows the chemical potentials' range or fixes them. From H₂ gas at 1000 K and 1 bar, whatever else that would form, H⁺ costs −1.15 eV with the Fermi level at the valence-band top.", "At a charge of −1 the defect can capture a hole from the valence-band top, which frees 2.84 eV. The atoms then move, by 4.5 amu^½ Å in mass-weighted distance, and give 1.24 eV to phonons, so the emission peaks at 1.60 eV. Of that relaxation, 0.27 eV is the correction for the cell's size, mostly for the ions' polarisation beyond it. The motion and its forces are only those within the cell. By the forces that set off that motion, the phonons' mean energy is 64 meV, and so the Huang–Rhys factor is 19. That makes the band 0.66 eV wide at half its height in the cold, and 0.72 eV at 300 K. The two states' parabolas cross 0.52 eV up, which is the classical barrier to capture without light. Any error in HSE06's gap passes into these energies. This capture is at the level (0/−1), 2.84 eV above the valence-band top and 1.54 eV below the conduction-band bottom. That isn't among the levels above, since the state at a charge of 0 misses being stable by 0.25 eV where it comes nearest. In that state, with one unpaired electron and 46% of the atoms' spin on one Sn, it has 1 O at 1.09 Å, and one O atom has moved 0.9 Å towards it. Stiff modes rule the phonons' mean energy, so the Huang–Rhys factor is a lower bound. The hole is taken from its band's edge, though by this method it first traps itself in this crystal, by 1.05 eV, which would lower the zero-phonon line by as much. In our tests in GaN, this method's emission peaks were 0.15 to 0.9 eV too low.", "In r²SCAN the lowest state at a charge of −1 came from the proton's own structure, and lies 0.05 eV below the best from the other starting structures. From +1 to that state the H stays bonded to O, and one Sn–O bond lengthens from 2.14 to 2.63 Å.", "H₂ and O₂ are taken as no richer than at 1000 K and 1 bar, and all else is at 0 K. Steam and hydrogen's other gaseous compounds are counted only as solids at 0 K, so in a crystal that hydrogen reduces easily the true formation energy is higher. With the Fermi level less than 0.98 eV above the valence-band top its energy is below zero, so it would form until it had pushed the Fermi level back. No growth is in equilibrium with so unstable a crystal. Its own atoms' chemical potentials are on average 0.05 eV higher than those that are used, and one element's may be many times that, which would shift the formation energies, but not the levels."]}, "run_times": {"this_property": ["Our DFT code, r²SCAN single point (18 atoms, 40 k-points): 17 s on 4 vCPUs (Intel Xeon).", "Our DFT code, HSE06 single point with band energies (18 atoms, 24 k-points, bands at 2 k-points): 40 s on 16 vCPUs (AMD EPYC).", "Our DFT code, r²SCAN single point with band energies (18 atoms, 72 k-points, bands at 4 k-points): 32 s on 4 vCPUs (Intel Xeon).", "Our DFT code, r²SCAN DFPT Γ-point phonons, permittivity and Born charges with their ground state (18 atoms, 40 k-points, further k-points of its own for the field's response): 29 s on 16 vCPUs (AMD EPYC).", "pydefect, finite-size charge corrections, 13 runs: 2 to 3 s each on 4 vCPUs (AMD EPYC), summing to 37 s.", "Its runs, timed or not, include those on the perfect crystal, and any on an element, but not those behind its hull of competing phases."]}}